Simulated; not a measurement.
{"series": "Loss of OMe from Te(OMe)Z as a radical, in the gas", "what_changes": "the ligand Z, which stays", "about": "These values are gathered from the members' own records, and the series may have further members that aren't given here. A pair of members is compared in the methods that have both. The methods disagree on it if two put it in opposite orders, each by more than any stated margin, and it's otherwise too close to tell if one is within that margin. Signs are counted likewise. A percentage is null where the mean size is within the margin. Agreement between methods doesn't show that they're right.", "quantities": [{"quantity": "the reaction's enthalpy at 298 K, in kJ/mol", "methods_and_checks": ["Single points, in Gaussian bases, on PBE0-D3(BJ) structures, with shared vibrational and spin–orbit terms. CCSD(T) is in a triple-zeta basis, with MP2's correction to quadruple zeta. A member may never have been made. The check that follows covers only the members that are marked as within it. On 36 measured main-group bond enthalpies (nearly all to H, halogens or alkyls, and none of them to Ga or In), ωB97M-V is off by a mean of 10 kJ/mol (3.1%), and passes the marks that were set beforehand."], "members": [{"member": "TeH(OMe) (Z = H)", "note": "TeH has a degenerate ground state, whose spin–orbit lowering (about 22 kJ/mol to first order) is treated only roughly, and may be missed in part or wholly. Every method shares that error.", "ωB97M-V": 191.1, "PBE0-D3(BJ)": 185.4, "r²SCAN-D4": 180.3, "ωB97M(2)": 204.1, "CCSD(T)": 202.8}, {"member": "TeMe(OMe) (Z = Me)", "note": "TeMe has a degenerate ground state, whose spin–orbit lowering (about 22 kJ/mol to first order) is treated only roughly, and may be missed in part or wholly. Every method shares that error.", "ωB97M-V": 201.3, "PBE0-D3(BJ)": 194.2, "r²SCAN-D4": 189.8, "ωB97M(2)": 214.6, "CCSD(T)": 213.2}, {"member": "TeCl(OMe) (Z = Cl)", "note": "TeCl has a degenerate ground state, whose spin–orbit lowering (about 22 kJ/mol to first order) is treated only roughly, and may be missed in part or wholly. Every method shares that error.", "ωB97M-V": 209.8, "PBE0-D3(BJ)": 203.5, "r²SCAN-D4": 201.5, "ωB97M(2)": 224.5, "CCSD(T)": 222.4}, {"member": "Te(OMe)2 (Z = OMe, methoxo)", "ωB97M-V": 226.3, "PBE0-D3(BJ)": 217.6, "r²SCAN-D4": 214.0, "ωB97M(2)": 239.1, "CCSD(T)": 238.4}], "agreement": {"margin": 4.0, "all methods": {"on_each_member's_sign": {"agree": 4, "disagree": 0}, "on_each_pair's_order": {"agree": 6, "disagree": 0}}, "PBE0-D3(BJ) against ωB97M-V": {"on_each_member's_sign": {"agree": 4, "disagree": 0}, "on_each_pair's_order": {"agree": 6, "disagree": 0}, "mean_difference": -6.95, "mean_absolute_difference_as_percent_of_the_mean_size": 3.4, "mean_absolute_difference_in_changes_between_members_as_percent_of_their_mean_size": 8.6}, "r²SCAN-D4 against ωB97M-V": {"on_each_member's_sign": {"agree": 4, "disagree": 0}, "on_each_pair's_order": {"agree": 6, "disagree": 0}, "mean_difference": -10.7, "mean_absolute_difference_as_percent_of_the_mean_size": 5.2, "mean_absolute_difference_in_changes_between_members_as_percent_of_their_mean_size": 11.1}, "ωB97M(2) against ωB97M-V": {"on_each_member's_sign": {"agree": 4, "disagree": 0}, "on_each_pair's_order": {"agree": 6, "disagree": 0}, "mean_difference": 13.4, "mean_absolute_difference_as_percent_of_the_mean_size": 6.5, "mean_absolute_difference_in_changes_between_members_as_percent_of_their_mean_size": 5.3}, "CCSD(T) against ωB97M-V": {"on_each_member's_sign": {"agree": 4, "disagree": 0}, "on_each_pair's_order": {"agree": 6, "disagree": 0}, "mean_difference": 12.1, "mean_absolute_difference_as_percent_of_the_mean_size": 5.8, "mean_absolute_difference_in_changes_between_members_as_percent_of_their_mean_size": 2.5}}}, {"quantity": "the length of the bond that breaks, in Å", "methods_and_checks": ["Relaxed in PBE0-D3(BJ), in the DFT code. On 33 measured gas-phase bond lengths, PBE0-D3(BJ) is off by a mean of 0.009 Å (0.5%), and passes the marks that were set beforehand."], "members": [{"member": "TeH(OMe) (Z = H)", "PBE0-D3(BJ)": 1.957}, {"member": "TeMe(OMe) (Z = Me)", "PBE0-D3(BJ)": 1.962}, {"member": "TeCl(OMe) (Z = Cl)", "PBE0-D3(BJ)": 1.933}, {"member": "Te(OMe)2 (Z = OMe, methoxo)", "PBE0-D3(BJ)": 1.944}]}]}